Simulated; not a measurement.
{"formula": "Ba4RhSbO8", "space_group": "Cmmm", "property": "refractive index and optical absorption", "method": {"name": "r²SCAN by independent particles, moved to HSE06's gap, without excitons, local fields, phonons or spin–orbit coupling", "program": "dft"}, "notes": ["The onsets share the error of HSE06's gap. In our tests on 13 compounds of Ru, Rh or Os without moments, to which it gave under 2.3 eV, HSE06's gap was always wider than the measured one, by 0.35 eV on average.", "Coordinates of k are in the reciprocal axes of the conventional cell."], "caution": "Some of these results are doubtful; see the notes after them.", "values": {"refractive_index_at_long_wavelengths": 2.05, "electronic_permittivity": 4.22, "refractive_index_at_589_nm": 2.11, "refractive_index_at_589_nm_by_polarisation": {"along a": 2.08, "along b": 2.17, "along c": 2.09}, "birefringence_at_long_wavelengths": 0.078, "birefringence_at_589_nm": 0.095, "abbe_number": null, "onset_of_direct_absorption_at_1_per_μm_eV": 3.98, "onset_above_band_gap_eV": 2.13, "onset_of_direct_absorption_at_10_per_μm_eV": 4.45, "direct_absorption_at_589_nm_per_μm": 0, "efficiency_of_an_ideal_solar_cell_0.5_μm_thick_by_direct_absorption_percent": 2.4}, "structure": {"cell": {"a": 5.76, "b": 13.321, "c": 5.76}, "sites": [["Ba", "4i", 0, 0.3535, 0], ["Ba", "4j", 0, 0.144, 0.5], ["Rh", "2a", 0, 0, 0], ["Sb", "2c", 0.5, 0, 0.5], ["O", "4i", 0, 0.158, 0], ["O", "4j", 0, 0.3509, 0.5], ["O", "8o", 0.2535, 0, 0.2576]], "relaxed_in": "r²SCAN", "starting_structure": "a guess, made by putting other elements into another crystal's structure, and relaxing or resizing it with learned potentials"}, "ground_state": {"method": "r²SCAN", "program": "dft", "energy_above_hull_meV_per_atom": 0, "magnetic_order": "none"}, "notes_on_the_results": {"notes": ["The shift to HSE06's gap, of 1.41 eV, is probably set by d or f levels. It would then be false for the other transitions, and this spectrum far from the real one.", "Every transition is moved up by 1.41 eV, which makes the least direct gap 2.15 eV, as in HSE06. The band gap in HSE06 is 1.85 eV, and without phonons nothing is absorbed between the two.", "The transition across r²SCAN's least direct gap, at the zone-boundary point k = (0.5, 0.5, 0.5), is forbidden or nearly so: its Kane energy 2|p|²/m is under 0.01 eV. No transition at that point up to 3.0 eV higher has a mean Kane energy of 1 eV.", "Direct absorption that is under 1 per μm, but can still matter in a thick piece, begins at the least direct gap of 2.15 eV.", "Some polarisation reaches 1 per μm at 3.93 eV, and at 4.03 eV all of them do, a spread of 0.10 eV. By axis, it is first reached at 4.03 eV along a, 3.93 eV along b and 4.01 eV along c.", "Up to 9 eV, the mean ε₂, smoothed, has peaks of 0.91 at 4.4 eV, 4.2 at 5.8 eV, 4.2 at 6.8 eV and 3.1 at 7.6 eV.", "The mean index rises by 0.0369 from 656 to 486 nm, for an Abbe number of 30.1, which doesn't count, since the crystal absorbs at or near those wavelengths.", "Sunlight (AM1.5G) offers 18.4 mA/cm² above the band gap of 1.85 eV, of which a film 500 nm thick on a mirror, with no reflection at its front, absorbs 1.7 by direct transitions. With only the radiative loss of a perfect absorber with that gap, a film's efficiency would be 2.4%. That is as uncertain as the absorption near the edge.", "The shift exceeds the gap that it corrects, so the strength of the absorption near the edge is uncertain. If p, d or f levels of Sb form a band edge, spin–orbit coupling mixes them, which can brighten a weak or forbidden transition, though not one that parity forbids, and can shrink the spread between polarisations.", "The remaining notes are on the crystal's structure and ground state.", "In our tests on compounds of Rh, Ir, Pd, Pt or Au with oxygen or a halogen, so narrow a gap in r²SCAN was typically 45 to 65% narrower than HSE06's, which may itself be too wide."], "on_the_method": {"known_error": "In our test on pyrite, in which so large a shift was set by d levels, this method put the edge of absorption over 1 eV too high."}}, "run_times": {"this_property": ["HSE06 single point with band energies (14 atoms, 90 k-points, bands at 6 k-points): 37 s on 16 vCPUs (AMD EPYC).", "r²SCAN single point with independent-particle optics, 2 runs (14 atoms, 144 k-points): 25 s (1 k-point for the optics, 44 empty bands) and 16 min (71 empty bands) on 4 vCPUs (AMD EPYC).", "Together these used 77 vCPU-minutes."]}}